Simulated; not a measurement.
{"series": "exchange with a surface group, as the reaction changes (crystal: InAs; face: (110); cover of the other sites: none; other atom's group: H; at a surface In atom)", "what_changes": "the reaction", "about": "These values are gathered from the members' own records, and the series may have further members that aren't given here. A pair of members is compared in the methods that have both. The methods disagree on it if two put it in opposite orders, each by more than any stated margin, and it's otherwise too close to tell if one is within that margin. Signs are counted likewise. A percentage is null where the mean size is within the margin. Agreement between methods doesn't show that they're right.", "quantities": [{"quantity": "the barrier from the lowest earlier minimum on the surface to the saddle, in eV"}, {"quantity": "the largest rise on the whole way from the reactants to the products, any desorption included, in eV"}, {"quantity": "the saddle's energy from the gas, in eV"}, {"quantity": "the adsorption energy, in eV", "methods_and_checks": ["Plane-wave PAW DFT on slabs in the DFT code, with no zero-point terms. A learned potential proposed the structures, r²SCAN+rVV10 converged them, and any other method is a single point on those. This sort of step hasn't been checked against measurements. Where 17 of our saddles' energies from the gas were set against experiments, mostly for small molecules on silicon and metals, r²SCAN+rVV10 was off by 0.38 eV on average (70% of their mean size), and too low in 16. On the same structures the error was 0.30 eV (55%) in rev-vdW-DF2, 0.28 eV (51%) in RPBE. RPBE has no dispersion term, so can put a state that dispersion binds, as it does a large adsorbed molecule, far too high. The methods' agreement is therefore also counted without it."], "members": [{"member": "AsH₂C(CH₃)₃(g) + CH₃* → AsHC(CH₃)₃* + CH₄(g)", "note": "Its own record lists a doubt. In its lowest product the fragment is on a neighbouring In atom, and the group's own site is bare, so the reaction energy includes any difference between those sites.", "r²SCAN+rVV10": -1.01, "HSE06-D3(BJ)": -1.26, "rev-vdW-DF2": -0.81, "RPBE": -0.07, "ωB97M-V": -1.09}, {"member": "AsH₂C(CH₃)₃(g) + Cl* → AsHC(CH₃)₃* + HCl(g)", "note": "Its own record lists a doubt. In its lowest product the fragment is on a neighbouring In atom, and the group's own site is bare, so the reaction energy includes any difference between those sites.", "r²SCAN+rVV10": -1.17, "HSE06-D3(BJ)": -1.41, "rev-vdW-DF2": -0.96, "RPBE": -0.24, "ωB97M-V": -1.23}, {"member": "AsH₃(g) + CH₃* → AsH₂* + CH₄(g)", "r²SCAN+rVV10": -0.64, "HSE06-D3(BJ)": -0.82, "rev-vdW-DF2": -0.49, "RPBE": -0.03, "ωB97M-V": -0.68}, {"member": "AsH₃(g) + Cl* → AsH₂* + HCl(g)", "note": "Its own record lists a doubt.", "r²SCAN+rVV10": -0.78, "HSE06-D3(BJ)": -0.96, "rev-vdW-DF2": -0.61, "RPBE": -0.15, "ωB97M-V": -0.82}, {"member": "H₂(g) + CH₃* → H* + CH₄(g)", "note": "Its own record lists a doubt. In its lowest product the fragment is on a neighbouring In atom, and the group's own site is bare, so the reaction energy includes any difference between those sites.", "r²SCAN+rVV10": -0.09, "HSE06-D3(BJ)": -0.12, "rev-vdW-DF2": -0.06, "RPBE": 0.06, "ωB97M-V": -0.12}, {"member": "H₂(g) + Cl* → H* + HCl(g)", "note": "Its own record lists a doubt.", "r²SCAN+rVV10": -0.11, "HSE06-D3(BJ)": -0.14, "rev-vdW-DF2": -0.09, "RPBE": 0.03, "ωB97M-V": -0.14}, {"member": "PH₃(g) + CH₃* → PH₂* + CH₄(g)", "r²SCAN+rVV10": -0.76, "HSE06-D3(BJ)": -0.9, "rev-vdW-DF2": -0.61, "RPBE": -0.14, "ωB97M-V": -0.77}, {"member": "PH₃(g) + Cl* → PH₂* + HCl(g)", "r²SCAN+rVV10": -0.91, "HSE06-D3(BJ)": -1.05, "rev-vdW-DF2": -0.75, "RPBE": -0.28, "ωB97M-V": -0.91}], "agreement": {"margin": 0.03, "all methods but RPBE": {"on_each_member's_sign": {"agree": 8, "disagree": 0}, "on_each_pair's_order": {"agree": 26, "disagree": 0, "too_close_to_tell": 2}}, "all methods": {"on_each_member's_sign": {"agree": 5, "disagree": 1, "too_close_to_tell": 2}, "on_each_pair's_order": {"agree": 22, "disagree": 4, "too_close_to_tell": 2}}, "HSE06-D3(BJ) against r²SCAN+rVV10": {"on_each_member's_sign": {"agree": 8, "disagree": 0}, "on_each_pair's_order": {"agree": 26, "disagree": 0, "too_close_to_tell": 2}, "mean_difference": -0.149, "mean_absolute_difference_as_percent_of_the_mean_size": 21.8, "mean_absolute_difference_in_changes_between_members_as_percent_of_their_mean_size": 21.3}, "rev-vdW-DF2 against r²SCAN+rVV10": {"on_each_member's_sign": {"agree": 8, "disagree": 0}, "on_each_pair's_order": {"agree": 26, "disagree": 0, "too_close_to_tell": 2}, "mean_difference": 0.136, "mean_absolute_difference_as_percent_of_the_mean_size": 19.9, "mean_absolute_difference_in_changes_between_members_as_percent_of_their_mean_size": 17.5}, "ωB97M-V against r²SCAN+rVV10": {"on_each_member's_sign": {"agree": 8, "disagree": 0}, "on_each_pair's_order": {"agree": 26, "disagree": 0, "too_close_to_tell": 2}, "mean_difference": -0.0363, "mean_absolute_difference_as_percent_of_the_mean_size": 5.3, "mean_absolute_difference_in_changes_between_members_as_percent_of_their_mean_size": 6.6}, "RPBE against r²SCAN+rVV10": {"on_each_member's_sign": {"agree": 5, "disagree": 1, "too_close_to_tell": 2}, "on_each_pair's_order": {"agree": 22, "disagree": 4, "too_close_to_tell": 2}, "mean_difference": 0.581, "mean_absolute_difference_as_percent_of_the_mean_size": 85.0, "mean_absolute_difference_in_changes_between_members_as_percent_of_their_mean_size": 74.2}}}, {"quantity": "the reaction energy, in eV", "methods_and_checks": ["Plane-wave PAW DFT on slabs in the DFT code, with no zero-point terms. A learned potential proposed the structures, r²SCAN+rVV10 converged them, and any other method is a single point on those. This sort of step hasn't been checked against measurements. Where 17 of our saddles' energies from the gas were set against experiments, mostly for small molecules on silicon and metals, r²SCAN+rVV10 was off by 0.38 eV on average (70% of their mean size), and too low in 16. On the same structures the error was 0.30 eV (55%) in rev-vdW-DF2, 0.28 eV (51%) in RPBE. RPBE has no dispersion term, so can put a state that dispersion binds, as it does a large adsorbed molecule, far too high. The methods' agreement is therefore also counted without it."], "members": [{"member": "AsH₂C(CH₃)₃(g) + CH₃* → AsHC(CH₃)₃* + CH₄(g)", "note": "Its own record lists a doubt. In its lowest product the fragment is on a neighbouring In atom, and the group's own site is bare, so the reaction energy includes any difference between those sites.", "r²SCAN+rVV10": -1.24, "HSE06-D3(BJ)": -1.41, "rev-vdW-DF2": -1.21, "RPBE": -0.84, "ωB97M-V": -1.22}, {"member": "AsH₂C(CH₃)₃(g) + Cl* → AsHC(CH₃)₃* + HCl(g)", "note": "Its own record lists a doubt. In its lowest product the fragment is on a neighbouring In atom, and the group's own site is bare, so the reaction energy includes any difference between those sites.", "r²SCAN+rVV10": 0.42, "HSE06-D3(BJ)": 0.22, "rev-vdW-DF2": 0.36, "RPBE": 0.71, "ωB97M-V": 0.39}, {"member": "AsH₃(g) + CH₃* → AsH₂* + CH₄(g)", "r²SCAN+rVV10": -1.14, "HSE06-D3(BJ)": -1.25, "rev-vdW-DF2": -1.11, "RPBE": -1.04, "ωB97M-V": -1.1}, {"member": "AsH₃(g) + Cl* → AsH₂* + HCl(g)", "note": "Its own record lists a doubt.", "r²SCAN+rVV10": 0.52, "HSE06-D3(BJ)": 0.38, "rev-vdW-DF2": 0.45, "RPBE": 0.51, "ωB97M-V": 0.51}, {"member": "H₂(g) + CH₃* → H* + CH₄(g)", "note": "Its own record lists a doubt. In its lowest product the fragment is on a neighbouring In atom, and the group's own site is bare, so the reaction energy includes any difference between those sites.", "r²SCAN+rVV10": -0.37, "HSE06-D3(BJ)": -0.37, "rev-vdW-DF2": -0.33, "RPBE": -0.51, "ωB97M-V": -0.39}, {"member": "H₂(g) + Cl* → H* + HCl(g)", "note": "Its own record lists a doubt.", "r²SCAN+rVV10": 1.29, "HSE06-D3(BJ)": 1.25, "rev-vdW-DF2": 1.24, "RPBE": 1.05, "ωB97M-V": 1.22}, {"member": "PH₃(g) + CH₃* → PH₂* + CH₄(g)", "r²SCAN+rVV10": -0.91, "HSE06-D3(BJ)": -0.99, "rev-vdW-DF2": -0.88, "RPBE": -0.82, "ωB97M-V": -0.85}, {"member": "PH₃(g) + Cl* → PH₂* + HCl(g)", "r²SCAN+rVV10": 0.75, "HSE06-D3(BJ)": 0.64, "rev-vdW-DF2": 0.69, "RPBE": 0.74, "ωB97M-V": 0.76}], "agreement": {"margin": 0.03, "all methods but RPBE": {"on_each_member's_sign": {"agree": 8, "disagree": 0}, "on_each_pair's_order": {"agree": 28, "disagree": 0}}, "all methods": {"on_each_member's_sign": {"agree": 8, "disagree": 0}, "on_each_pair's_order": {"agree": 24, "disagree": 2, "too_close_to_tell": 2}}, "HSE06-D3(BJ) against r²SCAN+rVV10": {"on_each_member's_sign": {"agree": 8, "disagree": 0}, "on_each_pair's_order": {"agree": 28, "disagree": 0}, "mean_difference": -0.106, "mean_absolute_difference_as_percent_of_the_mean_size": 12.8, "mean_absolute_difference_in_changes_between_members_as_percent_of_their_mean_size": 6.9}, "rev-vdW-DF2 against r²SCAN+rVV10": {"on_each_member's_sign": {"agree": 8, "disagree": 0}, "on_each_pair's_order": {"agree": 28, "disagree": 0}, "mean_difference": -0.0138, "mean_absolute_difference_as_percent_of_the_mean_size": 5.6, "mean_absolute_difference_in_changes_between_members_as_percent_of_their_mean_size": 4.9}, "ωB97M-V against r²SCAN+rVV10": {"on_each_member's_sign": {"agree": 8, "disagree": 0}, "on_each_pair's_order": {"agree": 28, "disagree": 0}, "mean_difference": 0.0, "mean_absolute_difference_as_percent_of_the_mean_size": 3.9, "mean_absolute_difference_in_changes_between_members_as_percent_of_their_mean_size": 4.3}, "RPBE against r²SCAN+rVV10": {"on_each_member's_sign": {"agree": 8, "disagree": 0}, "on_each_pair's_order": {"agree": 24, "disagree": 2, "too_close_to_tell": 2}, "mean_difference": 0.06, "mean_absolute_difference_as_percent_of_the_mean_size": 19.3, "mean_absolute_difference_in_changes_between_members_as_percent_of_their_mean_size": 21.9}}}]}